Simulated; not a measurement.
{"formula": "SrAl2Sb2O7", "space_group": "R32", "property": "point defect", "of": {"defect": "Sr vacancy"}, "method": {"name": "r²SCAN supercell at one k-point, searched from several starting structures in PBEsol, corrected for its size, and set against HSE06's band edges", "program": "VASP 6.6.1, with our DFT code for the band edges and the permittivity, and pydefect 0.10.1 for the correction"}, "notes": ["Charges from +2 to −2 were calculated, in a supercell of 48 atoms whose images lie 9.9 Å apart. There, at one mean-value k-point, away from Γ, VASP relaxed 19 defect structures with PBEsol, and then, with r²SCAN, the best at each charge that the defect held. A relaxation stops, often at its first step in the second functional, once it is predicted to gain under 4 meV more in the first or 8 meV in the second, and that gain is counted. One that runs out of steps may have up to 50 meV left. The size correction (after Kumagai and Oba) uses a static permittivity of 6.0 to 8.8 by axis.", "The remaining notes are on the crystal's structure and ground state.", "The gap in r²SCAN is typically 20 to 30% too narrow, by our tests."], "caution": "Some of these results are doubtful; see the notes after them.", "structure": {"cell": {"a": 5.36, "c": 23.355}, "sites": [["Sr", "3a", 0, 0, 0], ["Al", "6c", 0, 0, 0.4263], ["Sb", "6c", 0, 0, 0.2214], ["O", "3b", 0, 0, 0.5], ["O", "18f", -0.0002, 0.613, 0.0672]], "relaxed_in": "r²SCAN", "starting_structure": "a calculated one, made by putting other elements into a structure from the Materials Project or the Crystallography Open Database and relaxing it with the learned potential PET-OMat"}, "values": {"stable_charges": null, "transition_levels": null, "formation_energy_with_fermi_level_at_valence_band_top_eV": null, "formation_energy_with_fermi_level_in_mid_gap_eV": null}, "ground_state": {"method": "r²SCAN", "program": "our DFT code", "energy_above_hull_meV_per_atom": 25, "magnetic_order": "none"}, "notes_on_the_results": {"notes": ["The band edges are HSE06's, by our DFT code, 4.4 eV apart. Aligned by the mean electrostatic potential, HSE06's valence-band top lies 0.45 eV below r²SCAN's, and its conduction-band bottom 0.22 eV above r²SCAN's, whose gap is 3.71 eV with the supercell's settings. These values leave out spin–orbit coupling, which hardly changes the ground state's gap. Unless it is said below, a deep level stays put while those edges move, so its depth changes by that edge's shift.", "The defect's levels aren't settled, since at a charge of +2 and +1 the whole cell rearranged. Started from the same rearrangement, the perfect supercell gains nothing that matters in PBEsol, so the rearrangement is the defect's own, and reaches too far for this cell.", "The study goes on without counting those runs of the defect, so none of the numbers below is settled. That leaves no calculated state at a charge of +2 and +1, though one there may be stable. It may lie far lower, so any formation energy below may be far too high, and any charge beyond those that were calculated is a guess. As the Fermi level rises through the gap, the defect's charge goes from 0 to −1, then −2. (0/−1) isn't settled: at a charge of 0, a further hole may well be held like the one before it, but this method can't show by how much. (−1/−2) lies 1.87 eV above the valence-band top and 2.51 eV below the conduction-band bottom: its hole traps itself on and around one Sb (one with 3 O neighbours). That comes from the closed shell's own orbital, counted from the band edge, which avoids the self-interaction that spreads such a carrier. This level moves with that edge, so HSE06's shift is no part of its depth. In our tests a carrier that spreads this far over its neighbours came out 0.2 to 0.3 eV too deep in a cell of the usual size. It isn't known whether the defect can turn positive.", "At a charge of −2, its 6 nearest O (at first 2.60 Å away) move about 0.1 Å outwards. At a charge of −1 the defect has the trapped hole. 34% of its orbital is on one Sb, with 55% in all on four O nearby. The Sb's 3 bonds to O, of 1.92 to 1.98 Å, shorten by 0.03 Å. At one O, the angle between its two bonds opens from 120° to 128°. Of the atoms that hold it, two O close from 4.33 to 3.33 Å.", "Formation energy, not settled: 4.08 eV with the Fermi level in mid-gap (6.34 eV or less at the valence-band top and −0.30 eV at the conduction-band bottom), under the conditions of growth that favour the defect most, with a chemical potential, counted from the element at 0 K, of −4.61 eV for Sr, in equilibrium with solid AlSbO₃ from Alexandria, solid SrAl₁₂O₁₉ from the Materials Project, solid SrSb₂O₄ (structure by analogy) and solid Sr₂Sb₂O₇ from the Materials Project. Under the conditions that favour it least, it costs 0.08 eV more. Where the energy is below zero, the defect would form until it had moved the Fermi level. These energies put the crystal 25 meV per atom above its competing phases of other formulas, which is within the functional's error, so it is taken as level with them, which narrows the chemical potentials' range or fixes them.", "At a charge of −1 the defect can capture an electron from the conduction-band bottom, which frees 2.51 eV. Its luminescence isn't settled, since its levels aren't, so these numbers are only for information. The atoms then move, by 8.6 amu^½ Å in mass-weighted distance, and give 1.31 eV to phonons, so the emission peaks at 1.20 eV. Of that relaxation, 0.30 eV is the correction for the cell's size, mostly for the ions' polarisation beyond it. The motion and its forces are only those within the cell. By the forces that set off that motion, the phonons' mean energy is 51 meV, and so the Huang–Rhys factor is 26. That makes the band 0.61 eV wide at half its height in the cold, and 0.70 eV at 300 K. The two states' parabolas cross 0.28 eV up, which is the classical barrier to capture without light. Any error in HSE06's gap passes into these energies.", "At a charge of +2, +1 and 0 at least one starting structure didn't settle, or rearranged the whole cell, and is left out. At a charge of 0 or above, the vacancy's holes can bond the anions around it in many ways. So further starting structures brought those anions together, or moved one towards the empty site. The most promising new structures, if any, were also relaxed in r²SCAN, and count where it finds them clearly lower. A still lower one isn't ruled out.", "These further numbers aren't settled. A state at a charge of 0 isn't counted, since this method can't put a further, loosely held hole on the same footing as the trapped first one. States at a charge of +2 and +1 aren't counted, since the whole cell rearranged. If they are counted, then by r²SCAN's own states, at +2, +1, 0, −1 and −2, without the trapped one, (0/−1) lies 0.07 eV inside the valence band, (+2/−1) lies 0.99 eV above the valence-band top and the uncounted state at a charge of +1 misses being stable by 0.97 eV. A carrier in a wide orbital is counted from its band edge there, and moves with it from r²SCAN to HSE06. The energy of so spread a hole depends on the cell. At its one k-point, the perfect crystal's highest filled level lies 0.10 eV below the valence-band top."], "on_the_method": {"known_error": "This sort of defect wasn't checked systematically, but donors' levels deeper than 0.1 eV were 0.4 eV from measured ones on average, and anion vacancies' 0.6 eV; formation energies were 0.5 eV off for Schottky and Frenkel pairs, nearly all in halides, and a like calculation of neutral oxygen vacancies was 0.8 eV off."}}, "run_times": {"this_property": ["Our DFT code, r²SCAN single point (12 atoms, 49 k-points): 4 s on 4 vCPUs (AMD EPYC).", "Our DFT code, HSE06 single point (12 atoms, 36 k-points): 21 s on 16 vCPUs (AMD EPYC).", "Our DFT code, r²SCAN single point with band energies (12 atoms, 108 k-points, bands at 4 k-points): 11 s on 4 vCPUs (AMD EPYC).", "Our DFT code, r²SCAN DFPT Γ-point phonons, permittivity and Born charges with their ground state (12 atoms, 49 k-points, further k-points of its own for the field's response): 29 s on 16 vCPUs (AMD EPYC).", "pydefect, finite-size charge corrections, 22 runs: 2 to 4 s each on 4 vCPUs, summing to 52 s.", "Its runs, timed or not, include those on the perfect crystal, and any on an element, but not those behind its hull of competing phases."]}}